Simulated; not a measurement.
{"formula": "InAsS4", "space_group": "I-4", "property": "point defect", "of": {"defect": "Mo on As's site"}, "method": {"name": "DD-RSH-CAM supercell at one k-point, with the atoms held where r²SCAN+rVV10 left them after a search in PBEsol, and corrected for its size", "program": "VASP 6.6.1, with our DFT code for the band gap and the permittivities, and pydefect 0.10.1 for the correction", "known_error": "Seventeen donors' levels were 0.19 eV from measured ones on average, but the six deeper than 0.1 eV were 0.4 off and the worst 1.7."}, "notes": ["Charges from +1 to −1 were calculated, in a supercell of 48 atoms whose images lie 11.4 Å apart. There, at one mean-value k-point, away from Γ, VASP relaxed eleven defect structures with PBEsol, and then, with r²SCAN+rVV10, the best at each charge that the defect held. A relaxation stops, often at its first step in the second functional, once it is predicted to gain under 4 meV more in the first or 8 meV in the second, and that gain is counted. One that runs out of steps may have up to 50 meV left. The size correction (after Kumagai and Oba) uses a static permittivity of 8.3 to 10.5 by axis.", "VASP then ran DD-RSH-CAM on three of the defect's structures and on the perfect cell, with the atoms held. Those are the states that were stable in r²SCAN or might become so, with any other spin that lay lowest in PBEsol but that neither of the two could hold, and the hybrid hasn't tested any other charge. The valence-band top is the perfect cell's highest level, moved by r²SCAN's step from its k-point to the true top, and the gap of 3.6 eV is DD-RSH-CAM's by our DFT code. DD-RSH-CAM's share of exact exchange falls from 100% at short range to 18% at long range, which is the inverse of the crystal's electronic permittivity, and is half way between at 0.4 Å.", "Where Mo has a partly filled d or f shell, its levels are less sure, since its structures and spins come from semilocal functionals, and a hybrid too can misplace such a shell.", "Each charge's spin was chosen at a k-point that splits degenerate levels, and in PBEsol unless another came close there, so a higher one may be the true one. Only the nearest neighbours are listed, so longer bonds may be left out.", "The remaining notes are on the crystal's structure and ground state.", "The gap in r²SCAN+rVV10 is typically 20 to 30% too narrow, by our tests."], "values": {"host_band_gap_eV": 3.57, "stable_charges": [1, 0, -1], "transition_levels": [{"charges": "+1/0", "above_valence_band_eV": 1.42, "below_conduction_band_eV": 2.15}, {"charges": "0/-1", "above_valence_band_eV": 2.54, "below_conduction_band_eV": 1.03}]}, "structure": {"cell": {"a": 5.703, "c": 9.33}, "sites": [["In", "2a", 0, 0, 0], ["As", "2c", 0, 0.5, 0.25], ["S", "8g", 0.2063, 0.2518, 0.3744]], "relaxed_in": "r²SCAN+rVV10", "starting_structure": "a calculated one from the Alexandria database"}, "ground_state": {"method": "r²SCAN+rVV10", "program": "our DFT code", "energy_above_hull_meV_per_atom": 84, "magnetic_order": "none"}, "notes_on_the_results": {"notes": ["As the Fermi level rises through the gap, the defect's charge goes from +1 to 0, then −1. (+1/0) lies 1.42 eV above the valence-band top and 2.15 eV below the conduction-band bottom. (0/−1) lies 2.54 eV above the valence-band top and 1.03 eV below the conduction-band bottom.", "Counting from the valence-band top, the study from r²SCAN+rVV10's energies, in HSE06's gap of 2.9 eV, has (+1/0) at 1.41 eV; (0/−1) at 2.44 eV. That puts (+1/0) 1.52 eV and (0/−1) 0.50 eV below HSE06's conduction-band bottom.", "At a charge of +1, it has 4 S at 2.20 Å, where As had 4 S at 2.18 Å. At a charge of 0, with one unpaired electron and 81% of the atoms' spin on one Mo, it has 4 S at 2.23 Å, where As had 4 S at 2.18 Å. At a charge of −1, with two unpaired electrons and 92% of the atoms' spin on one Mo, it has 4 S at 2.28 Å, where As had 4 S at 2.18 Å."]}, "run_times": {"this_property": ["Our DFT code, r²SCAN DFPT permittivity and Born charges with their ground state (6 atoms, 5×5×5 k-mesh, further k-points of its own for the field's response): 16 s on 4 vCPUs (Intel Xeon 6975P-C).", "Our DFT code, RPA@r²SCAN dielectric matrix at one q-point with its ground state (6 atoms, 4 k-points, 633 empty bands, 150 eV screening cutoff): 10 s on 16 vCPUs (AMD EPYC).", "Our DFT code, DD-RSH-CAM single point (6 atoms, 4×4×4 k-mesh): 22 s on 16 vCPUs (AMD EPYC).", "Our DFT code, DD-RSH-CAM's screened stand-in single point with band energies (6 atoms, 4×4×4 k-mesh, bands at 2 k-points): 29 s on 16 vCPUs (AMD EPYC).", "Our DFT code, r²SCAN single point, 2 runs (6 atoms): 6 s (4×4×4 k-mesh) and 8 s (245 k-points) on 4 vCPUs.", "Our DFT code, r²SCAN single point with band energies, 2 runs (6 atoms, 4×4×4 k-mesh): 6 s (bands at 18 k-points) and 12 s (bands at 81 k-points) on 4 vCPUs (Intel Xeon 6975P-C).", "Our DFT code, HSE06 single point with band energies (6 atoms, 4×4×4 k-mesh, bands at 2 k-points): 19 s on 16 vCPUs (AMD EPYC).", "Our DFT code, r²SCAN single point with band energies (6 atoms, 5×5×5 k-mesh, bands at 4 k-points): 7 s on 4 vCPUs (AMD EPYC).", "Our DFT code, r²SCAN DFPT Γ-point phonons, permittivity and Born charges with their ground state (6 atoms, 5×5×5 k-mesh, further k-points of its own for the field's response): 26 s on 4 vCPUs (Intel Xeon 6975P-C).", "pydefect, finite-size charge corrections, 14 runs: 2 to 3 s each on 4 vCPUs (AMD EPYC), summing to 34 s.", "Its runs, timed or not, include those on the perfect crystal, and the semilocal search for the defect's structures."]}}